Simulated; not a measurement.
{"formula": "CaLa2CoSn", "space_group": "P4/mmm", "property": "Mössbauer parameters", "of": {"nucleus": "119Sn"}, "method": {"name": "r²SCAN", "program": "dft", "known_error": "In our tests its isomer shifts missed 27 measured ones by 0.12 mm/s on average, and its splittings were typically a quarter off, and too large for tin(II)."}, "notes": ["The parameters are for atoms at rest. Velocities are for the γ ray of 23.87 keV. The splitting has the sign of eQVzz, for the excited level's tabulated quadrupole moment Q of −132 mb (Stone, IAEA, INDC(NDS)-0833, 2021).", "The isomer shift is against CaSnO₃ or SnO₂, from the density at the nucleus by a straight line that is fitted to the measured shifts of 27 sites. How well it ranks similar crystals hasn't been tested.", "Spin–orbit coupling is left out, which can move the gradients at and beside Sn. In our tests it moved some heavy elements' by next to nothing, and Bi's in Bi₂Se₃ by over half.", "The remaining notes are on the crystal's structure and ground state.", "r²SCAN puts the magnetic metals Cr, Fe and Co too low in energy beside many of their compounds, so one that has been made can seem unstable, most of all where that element is among its competing phases."], "structure": {"cell": {"a": 5.154, "c": 5.411}, "sites": [["Ca", "1a", 0, 0, 0], ["La", "2e", 0, 0.5, 0.5], ["Co", "1b", 0, 0, 0.5], ["Sn", "1c", 0.5, 0.5, 0]], "relaxed_in": "r²SCAN", "starting_structure": "a calculated one from the Alexandria database"}, "values": {"sites": {"Sn": {"isomer_shift_mm_per_s": 1.85, "quadrupole_splitting_mm_per_s": -0.16, "Vzz_1e21_V_per_m2": 1.95, "asymmetry": 0, "Vzz_axis": "along c"}}}, "ground_state": {"method": "r²SCAN", "program": "dft", "energy_above_hull_meV_per_atom": 128, "magnetic_order": "none"}, "notes_on_the_results": {"notes": ["At Sn, a coarser mesh of k-points changes the quadrupole splitting by 0.01 mm/s.", "By Löwdin's projections, Sn's valence shell holds 1.48 s and 3.31 p electrons, of which the p orbital along the axis of Vzz holds 1.06 electrons, and the two across it 1.12 each on average. These counts move charge from anions to cations, so they compare only between sites with like neighbours, and to about 0.03 electron. In our tests an imbalance of under 0.2 electron followed the gradient poorly. In a few test crystals an s electron was worth about +3.6 mm/s of shift, and a p electron −0.4."]}, "run_times": {"this_property": ["r²SCAN single point with electric field gradients, 2 runs (5 atoms): 47 s (1,296 k-points) and 83 s (2,662 k-points) on 4 vCPUs (Intel Xeon).", "r²SCAN single point (5 atoms, 588 k-points): 22 s on 4 vCPUs (Intel Xeon).", "Together these used 10 vCPU-minutes."]}}